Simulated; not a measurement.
{"series": "Reduction of Sn(IV) with 1 × catecholate, at a net charge of q, to Sn(II), with a proton for each electron", "what_changes": "the net charge q, by protons", "about": "These values are gathered from the members' own records, and the series may have further members that aren't given here. A pair of members is compared in the methods that have both. The methods disagree on it if two put it in opposite orders, each by more than any stated margin, and it's otherwise too close to tell if one is within that margin. Signs are counted likewise. A percentage is null where the mean size is within the margin. Agreement between methods doesn't show that they're right.", "quantities": [{"quantity": "standard potential against the hydrogen electrode, in V, with 12 outer waters", "methods_and_checks": ["Single points in def2-TZVPD and SMD water, with any CCSD(T) in a local approximation (DLPNO) and near its basis limit, on B3LYP-D4's structures and vibrations of the lowest forms that a learned potential proposed, at 25 °C. Any CCSD(T) has ωB97M-V's outer waters. All methods share their arrangements, which scatter by about 6 kJ/mol a solute, so small differences between members may be chance. Against 76 potentials that were measured, or follow from measured constants, ωB97M-V's values with 12 outer waters were 0.20 V off on average (34% of their mean size), with a mean error of +0.12. The other methods' average misses were: PBE0-D3(BJ) 0.19, r²SCAN-D4 0.31, CCSD(T) 0.08 (on 12). Between like-charged cases that differ only in the ion or the ligand, the 104 changes were off by 35% of their measured mean size, and 96% of the 83 of 0.2 V or more had the right sign. Within one oxidation state, the 46 changes were off by 14% of their measured mean size, and 100% of the 35 of 0.2 V or more had the right sign. The check of ωB97M-V, whose marks were 0.3 V, 50% and 85%, was passed."], "members": [{"member": "q = 0", "note": "[Sn(C₆H₄O₂)(OH)₂(H₂O)₂] + 2 H⁺ + 2 e⁻ ⇌ [Sn(C₆H₄O₂)(H₂O)₂] + 2 H₂O.", "ωB97M-V": 0.09, "PBE0-D3(BJ)": 0.18, "r²SCAN-D4": 0.0, "CCSD(T)": 0.05}, {"member": "q = −1", "note": "[Sn(C₆H₄O₂)(OH)₃(H₂O)]⁻ + 2 H⁺ + 2 e⁻ ⇌ [Sn(C₆H₄O₂)(OH)]⁻ + 3 H₂O.", "ωB97M-V": 0.02, "PBE0-D3(BJ)": 0.15, "r²SCAN-D4": -0.04, "CCSD(T)": 0.01}, {"member": "q = −2", "note": "[Sn(C₆H₄O₂)(OH)₄]²⁻ + 2 H⁺ + 2 e⁻ ⇌ [Sn(C₆H₄O₂)(OH)₂]²⁻ + 2 H₂O.", "ωB97M-V": -0.23, "PBE0-D3(BJ)": -0.11, "r²SCAN-D4": -0.25, "CCSD(T)": -0.27}], "agreement": {"margin": 0.05, "all methods": {"on_each_member's_sign": {"agree": 1, "disagree": 0, "too_close_to_tell": 2}, "on_each_pair's_order": {"agree": 2, "disagree": 0, "too_close_to_tell": 1}}, "PBE0-D3(BJ) against ωB97M-V": {"on_each_member's_sign": {"agree": 2, "disagree": 0, "too_close_to_tell": 1}, "on_each_pair's_order": {"agree": 2, "disagree": 0, "too_close_to_tell": 1}, "mean_difference": 0.113, "mean_absolute_difference_as_percent_of_the_mean_size": 100.0, "mean_absolute_difference_in_changes_between_members_as_percent_of_their_mean_size": 12.5}, "r²SCAN-D4 against ωB97M-V": {"on_each_member's_sign": {"agree": 1, "disagree": 0, "too_close_to_tell": 2}, "on_each_pair's_order": {"agree": 2, "disagree": 0, "too_close_to_tell": 1}, "mean_difference": -0.0567, "mean_absolute_difference_as_percent_of_the_mean_size": 50.0, "mean_absolute_difference_in_changes_between_members_as_percent_of_their_mean_size": 21.9}, "CCSD(T) against ωB97M-V": {"on_each_member's_sign": {"agree": 1, "disagree": 0, "too_close_to_tell": 2}, "on_each_pair's_order": {"agree": 2, "disagree": 0, "too_close_to_tell": 1}, "mean_difference": -0.03, "mean_absolute_difference_as_percent_of_the_mean_size": 26.5, "mean_absolute_difference_in_changes_between_members_as_percent_of_their_mean_size": 9.4}}}, {"quantity": "standard potential against the hydrogen electrode, in V, with no outer waters", "methods_and_checks": ["Single points in def2-TZVPD and SMD water, with any CCSD(T) in a local approximation (DLPNO) and near its basis limit, on B3LYP-D4's structures and vibrations of the lowest forms that a learned potential proposed, at 25 °C. Each species' form was chosen by ωB97M-V, allowing for outer waters, and so needn't be its lowest without them, or in another method. Against 76 potentials that were measured, or follow from measured constants, ωB97M-V's values with no outer waters were 0.47 V off on average (83% of their mean size), with a mean error of +0.43. The other methods' average misses were: PBE0-D3(BJ) 0.36, r²SCAN-D4 0.27, LC-ωPBE-D3(BJ) 0.44, CCSD(T) 0.29 (on 12). Between like-charged cases that differ only in the ion or the ligand, the 104 changes were off by 29% of their measured mean size, and 99% of the 83 of 0.2 V or more had the right sign. Within one oxidation state, the 46 changes were off by 18% of their measured mean size, and 100% of the 35 of 0.2 V or more had the right sign. The check of ωB97M-V, whose marks were 0.3 V, 50% and 85%, was missed."], "members": [{"member": "q = 0", "note": "[Sn(C₆H₄O₂)(OH)₂(H₂O)₂] + 2 H⁺ + 2 e⁻ ⇌ [Sn(C₆H₄O₂)(H₂O)₂] + 2 H₂O.", "ωB97M-V": 0.32, "PBE0-D3(BJ)": 0.39, "r²SCAN-D4": 0.22, "LC-ωPBE-D3(BJ)": 0.23, "CCSD(T)": 0.28}, {"member": "q = −1", "note": "[Sn(C₆H₄O₂)(OH)₃(H₂O)]⁻ + 2 H⁺ + 2 e⁻ ⇌ [Sn(C₆H₄O₂)(OH)]⁻ + 3 H₂O.", "ωB97M-V": 0.22, "PBE0-D3(BJ)": 0.3, "r²SCAN-D4": 0.14, "LC-ωPBE-D3(BJ)": 0.15, "CCSD(T)": 0.21}, {"member": "q = −2", "note": "[Sn(C₆H₄O₂)(OH)₄]²⁻ + 2 H⁺ + 2 e⁻ ⇌ [Sn(C₆H₄O₂)(OH)₂]²⁻ + 2 H₂O.", "ωB97M-V": -0.13, "PBE0-D3(BJ)": -0.05, "r²SCAN-D4": -0.19, "LC-ωPBE-D3(BJ)": -0.22, "CCSD(T)": -0.16}], "agreement": {"margin": 0.05, "all methods": {"on_each_member's_sign": {"agree": 2, "disagree": 0, "too_close_to_tell": 1}, "on_each_pair's_order": {"agree": 3, "disagree": 0}}, "PBE0-D3(BJ) against ωB97M-V": {"on_each_member's_sign": {"agree": 2, "disagree": 0, "too_close_to_tell": 1}, "on_each_pair's_order": {"agree": 3, "disagree": 0}, "mean_difference": 0.0767, "mean_absolute_difference_as_percent_of_the_mean_size": 34.3, "mean_absolute_difference_in_changes_between_members_as_percent_of_their_mean_size": 2.2}, "r²SCAN-D4 against ωB97M-V": {"on_each_member's_sign": {"agree": 3, "disagree": 0}, "on_each_pair's_order": {"agree": 3, "disagree": 0}, "mean_difference": -0.08, "mean_absolute_difference_as_percent_of_the_mean_size": 35.8, "mean_absolute_difference_in_changes_between_members_as_percent_of_their_mean_size": 8.9}, "LC-ωPBE-D3(BJ) against ωB97M-V": {"on_each_member's_sign": {"agree": 3, "disagree": 0}, "on_each_pair's_order": {"agree": 3, "disagree": 0}, "mean_difference": -0.0833, "mean_absolute_difference_as_percent_of_the_mean_size": 37.3, "mean_absolute_difference_in_changes_between_members_as_percent_of_their_mean_size": 4.4}, "CCSD(T) against ωB97M-V": {"on_each_member's_sign": {"agree": 3, "disagree": 0}, "on_each_pair's_order": {"agree": 3, "disagree": 0}, "mean_difference": -0.0267, "mean_absolute_difference_as_percent_of_the_mean_size": 11.9, "mean_absolute_difference_in_changes_between_members_as_percent_of_their_mean_size": 6.7}}}]}